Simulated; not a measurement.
{"fragment": "Ru(MeCp)2", "formula": "RuC12H14", "covered_by": "(MeCp)*, 2 in the cell, or 1.3 a nm²", "abbreviations": {"MeCp": "methylcyclopentadienyl, C6H7"}, "face": "Ru(0001)", "about": "Part of a network of reactions for the thermal atomic layer deposition of Ru on itself. The slab was cut from the crystal at rev-vdW-DF2's lattice (a = 2.711, c = 4.276 Å), and is 6.4 Å thick, with its lowest 50% of atoms held. In rev-vdW-DF2's tests of this slab with Cl, CO and an adatom, a finer k-mesh than the energies' moved an energy of adsorption by up to 0.01 eV (0.5%), a wider cell (where the site was the same) by 0.01 eV (0.6%), and more held layers by 0.07 eV (3.3%), where the percentages are of those energies' mean size.", "method": "Plane-wave PAW DFT in our DFT code. rev-vdW-DF2 made the structures and vibrations, from starts that learned potentials proposed, and r²SCAN+rVV10, optB88-vdW and RPBE are single points on those structures. optB88-vdW is close kin to rev-vdW-DF2, so their agreement shows little. RPBE has no dispersion, so it binds large fragments too weakly, to the slab and to each other. A star marks what is adsorbed. Energies are electronic, with no zero-point energy unless they say so. PET-MAD ran with D3 dispersion. The slab is Ru100, with its lowest 50 atoms held, in a cell of 1.59 nm² by 30 Å, with a dipole correction. Its k-mesh is 2×2 shifted for structures and 3×3 shifted for energies, which are extrapolated from a Gaussian smearing of 0.2 eV. Each energy had a search for lower electronic states. rev-vdW-DF2's also tested for a magnet, and the other methods have spin only where it found one. In a bond or a structure the slab's atoms are marked (s) and the layer's (l), and z is from the slab's highest atom under the layer alone. Atoms count as bonded within 1.22 times the sum of their covalent radii plus 0.1 Å, and hollows of different stacking aren't told apart. Wavenumbers are with the slab held still, so by the reduced mass the stretch of a bond to one of its atoms is too low, by up to about half where that atom is much the lighter. The layer is held still too, so the stretch of a heavy atom's bond to one of its light atoms can be several times too low. The layer's copies are spectators, and whatever the equation names is added to them. Every structure has that same count, which stay whole on the slab but are arranged anew, and its energy is taken against the layer alone, as its own search arranged it, which needn't be the lowest way. What is added can squeeze the spectators into the rest of a small cell, which can cost more than on a wide face at this coverage. Only a metal atom that is added, bare or in a complex, may bond to spectators, and not if one of its ligands is their like. Any other bond to one counts as another species, and so as another step. Whether such a layer would form, or last at a process's temperature, isn't tested here.", "the_layer_alone_in_rev-vdW-DF2": {"copies_by_their_bonds": {"C to 1 Ru (×5)": 2}}, "known_errors": ["Against 9 binding energies of H, O and small molecules on Ru, Rh and Ir, derived from measurements, the mean absolute error was 0.33 eV (29% of the mean size) in rev-vdW-DF2, 0.49 (43%) in r²SCAN+rVV10, 0.33 (29%) in optB88-vdW and 0.29 (25%) in RPBE. In rev-vdW-DF2, all of them were too strong. RPBE's error is mostly that of NH₃ and two alkanes, which it binds too weakly or not at all. In rev-vdW-DF2, 7 differences between them of over 0.2 eV (0.61 on average) were 25% off, and 100% had the right sign. So rev-vdW-DF2 missed our pass mark (0.2 eV and 25%, with differences under 50% off and 85% right in sign). Trends between faces are barely tested. No measured case had a halogen, a precursor or a large ligand, or was on Mo or a compound.", "In all 26 whole reactions that were checked against tabulated enthalpies (of metal halides, carbonyls and RuO₄), all four methods put the way from the gaseous precursor to the film too far uphill, by a mean 1.6 to 1.9 eV a molecule (47% to 57% of the mean size). Their spread doesn't show this error, and how it's shared among the steps is unknown.", "That check is of clean faces. Among spectators only two values were checked, water's binding among O on Ru and CO's barrier to burning among O on Rh (with 0.44 of a layer, against the measured 0.5), and the mean absolute error was 0.18 eV (20% of the mean size) in rev-vdW-DF2, 0.33 (37%) in r²SCAN+rVV10, 0.18 (21%) in optB88-vdW and 0.27 (30%) in RPBE. These are too few for a pass.", "A lower arrangement may exist. A fragment that is no step's reactant has seldom had such a start.", "Of 161 random states and tops on covered faces, a search twice as long from another seed found one lower by over 0.1 eV for 29 (18%), by 1.12 eV at most, and only a higher one for 25. It found one for 1 of the 2 that had none.", "In 14 random cases with no spin in the narrower cells, VASP's r²SCAN+rVV10 gave the saddles' heights over their two ends within 0.008 eV of this program's on average (1.0% of their mean size), and 0.04 eV at worst."], "search": "The learned potential PET-MAD relaxed 56 starts, and then 48 changes to the lowest. The starts brought the free molecule down onto the layer or into a hole in it, or took its poses from the clean face, so a lower form may lie behind a barrier. Another learned potential relaxed the lowest again. DFT relaxed 5 of the proposed structures.", "reaction": "Ru(MeCp)2(g) → Ru(MeCp)2*", "its_energy_eV": {"covered": {"rev-vdW-DF2": -0.99, "r²SCAN+rVV10": -1.3, "optB88-vdW": -1.03, "RPBE": 0.95, "range": "2.25 eV, 211% of their mean size (0.31 eV without RPBE)", "signs": "differ, but only by RPBE's"}, "clean": {"rev-vdW-DF2": -1.3, "r²SCAN+rVV10": -1.64, "optB88-vdW": -1.27, "RPBE": 0.49}}, "rise_from_the_clean_face_eV": {"rev-vdW-DF2": 0.31, "r²SCAN+rVV10": 0.34, "optB88-vdW": 0.24, "RPBE": 0.46, "range": "0.22 eV, 65% of their mean size (0.10 eV without RPBE)", "signs": "agree"}, "in_rev-vdW-DF2": {"bonded": "C to 1 Ru (×2); C to 2 Ru; H to 1 Ru", "bonded_on_the_clean_face": "C to 1 Ru (×2); C to 2 Ru; H to 1 Ru", "bonds_to_the_slab_Å": {"C9–Ru(s)": [2.44], "C11–Ru(s)": [2.29, 2.52], "H12–Ru(s)": [1.91], "C13–Ru(s)": [2.43]}, "own_bonds_Å": {"Ru1–C6": 2.2, "C2–C6": 1.49, "Ru1–C7": 2.19, "C6–C7": 1.43, "Ru1–C9": 2.19, "C7–C9": 1.44, "Ru1–C11": 2.24, "C9–C11": 1.48, "C11–H12": 1.17, "Ru1–C13": 2.2, "C6–C13": 1.45, "C11–C13": 1.49, "Ru1–C19": 2.2, "C15–C19": 1.5, "Ru1–C20": 2.18, "C19–C20": 1.44, "Ru1–C22": 2.17, "C20–C22": 1.43, "Ru1–C24": 2.17, "C22–C24": 1.44, "Ru1–C26": 2.18, "C19–C26": 1.44, "C24–C26": 1.43}, "bader_charge_e": -0.07, "bader_charges_e": {"Ru1": 0.63, "C2": 0.04, "C6": -0.07, "C7": -0.1, "C9": -0.2, "C11": -0.26, "C13": -0.2, "C15": 0.04, "C19": -0.08, "C20": -0.11, "C22": -0.1, "C24": -0.1, "C26": -0.11}, "work_function_eV": {"the_layer_alone": 4.18, "with_it": 3.51}, "wavenumbers_cm-1": "28 37 44 56 60 95 110 124 159 168 185 203 251 307 316 337 380 394 402 424 433 521 542 576 591 601 614 704 721 767 798 806 810 822 824 844 869 898 906 919 955 963 1004 1010 1013 1017 1027 1038 1118 1142 1163 1213 1219 1226 1294 1317 1328 1353 1356 1369 1374 1422 1422 1426 1439 1445 1455 2262 2858 2923 2970 2976 2997 3015 3086 3101 3117 3123 3129 3134 3146", "to_the_nearest_spectators_Å": ["H10–H(l) 2.05", "H17–H(l) 2.78"], "structure_Å": "Ru1 0.00 0.00 4.04; C2 1.73 2.85 3.61; H3 1.25 3.44 4.40; H4 2.02 3.54 2.80; H5 2.65 2.39 4.02; C6 0.80 1.81 3.07; C7 -0.63 1.86 3.06; H8 -1.23 2.65 3.50; C9 -1.14 0.73 2.32; H10 -2.18 0.40 2.30; C11 0.00 -0.05 1.80; H12 -0.05 -1.21 1.83; C13 1.21 0.64 2.32; H14 2.22 0.23 2.31; C15 -0.26 -3.29 4.04; H16 -0.32 -4.18 4.70; H17 0.60 -3.43 3.37; H18 -1.16 -3.29 3.41; C19 -0.14 -2.04 4.85; C20 -1.22 -1.24 5.35; H21 -2.28 -1.44 5.18; C22 -0.68 -0.14 6.10; H23 -1.24 0.63 6.61; C24 0.76 -0.26 6.06; H25 1.46 0.42 6.54; C26 1.08 -1.42 5.29; H27 2.09 -1.78 5.07; Ru(s) -1.46 1.01 -0.08; Ru(s) -0.08 -1.36 -0.07; Ru(s) 1.30 1.01 -0.08; H(l) -4.07 1.19 2.49; H(l) 3.14 -2.70 2.52"}, "run_times": ["a search for a fragment's layers with the learned potential PET-MAD (217 atoms): 6,153 s on 16 vCPUs (AMD EPYC).", "anneals by molecular dynamics, and relaxations with a learned potential, and not DFT (126 atoms): 42 s on one shared H100.", "relaxations with a learned potential, and not DFT, 2 runs (126 to 153 atoms): 2 to 3 s each on one shared H100.", "rev-vdW-DF2 relaxation of a slab in our DFT code, 9 runs (126 to 153 atoms): 467 to 2,742 s each on 16 vCPUs (AMD EPYC, Intel Xeon).", "rev-vdW-DF2 single point on a slab in our DFT code, with a search for lower electronic states, 2 runs (126 atoms): 166 to 1,100 s each on 16 vCPUs (AMD EPYC, Intel Xeon).", "a search for a fragment's poses with the learned potential PET-MAD (127 atoms): 1,724 s on 16 vCPUs (Intel Xeon).", "a search for a fragment's poses among spectators with the learned potential PET-MAD (153 atoms): 767 s on 16 vCPUs (Intel Xeon).", "a run of our DFT code that needed more memory, 3 runs (126 to 153 atoms): 415 to 840 s each on 16 vCPUs (Intel Xeon).", "rev-vdW-DF2 single point on a slab in our DFT code, with a search for lower electronic states, 3 runs (126 to 153 atoms): 412 to 731 s each on 32 vCPUs (AMD EPYC, Intel Xeon).", "r²SCAN+rVV10 single point on a slab in our DFT code, with a search for lower electronic states, 2 runs (126 to 153 atoms): 584 to 1,396 s each on 16 vCPUs (Intel Xeon).", "optB88-vdW single point on a slab in our DFT code, with a search for lower electronic states, 2 runs (126 to 153 atoms): 237 to 427 s each on 16 vCPUs (Intel Xeon).", "RPBE single point on a slab in our DFT code, with a search for lower electronic states, 2 runs (126 to 153 atoms): 99 to 251 s each on 16 vCPUs (AMD EPYC, Intel Xeon).", "rev-vdW-DF2 force constants of an adsorbate by finite differences in our DFT code, 5 runs (153 atoms): 1,558 to 3,695 s each on 16 vCPUs (AMD EPYC, Intel Xeon)."]}